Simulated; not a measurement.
{"formula": "LiAgPa2O6", "space_group": "R3", "property": "spin–orbit splittings at the band edges", "method": {"name": "r²SCAN with spin–orbit coupling", "program": "dft", "known_error": "In our tests on 11 semiconductors with no atom heavier than tellurium, r²SCAN's split-off energies were typically 5% under the measured ones (in Carrier and Wei, arXiv:cond-mat/0403409), while its gaps are usually too narrow, and its spin splittings have had only one test against measurement (Sakano et al., arXiv:1205.3005)."}, "notes": ["The bands, and so the gap, were made self-consistent with spin–orbit coupling, with no atom moved.", "Coordinates of k are in the reciprocal axes of the conventional cell.", "The remaining notes are on the crystal's structure and ground state.", "Few compounds of Pa have been made, so a missing competing phase is likelier than usual.", "Where empty 5f levels set the gap, that in r²SCAN can be far narrower than a hybrid functional's, and we haven't tested it against measurement.", "With spin–orbit coupling a gap in r²SCAN is usually too narrow, so it needn't be nearer the real one than the gap without."], "structure": {"cell": {"a": 5.649, "c": 15.224}, "sites": [["Li", "3a", 0, 0, 0], ["Ag", "3a", 0, 0, 0.4703], ["Pa", "3a", 0, 0, 0.2207], ["Pa", "3a", 0, 0, 0.7134], ["O", "9b", 0.0217, 0.3343, 0.2998], ["O", "9b", 0.0711, 0.7244, 0.7946]], "relaxed_in": "r²SCAN", "starting_structure": "a calculated one from the Alexandria database"}, "values": {"r²SCAN_gap_without_the_coupling_eV": 2.82, "r²SCAN_gap_with_the_coupling_eV": 2.64, "valence_top_at": "near k = (0.08, 0.46, 0.75)", "conduction_bottom_at": "near k = (0, 0, 0.06)", "valence_spin_splitting_meV": 87, "valence_spin_splitting_coefficient_α_eV_Å": 0.34, "conduction_spin_splitting_meV": 5, "conduction_spin_splitting_coefficient_α_eV_Å": 0.1}, "ground_state": {"method": "r²SCAN", "program": "dft", "energy_above_hull_meV_per_atom": 59, "magnetic_order": "none"}, "notes_on_the_results": {"notes": ["Without the coupling, neither edge is a threefold level that lies clear of the other bands, so no split-off energy is given.", "Spins at the valence edge: the band's two branches lie 87 meV apart. The edge lies 0.139 Å⁻¹ from the zone-boundary point k = (0, 0.5, 1), where time reversal makes them meet, and 26 meV higher than the band there. Near that point they part by 2αk, with a linear coefficient α of 0.34 eV Å roughly along [3 0 −1], 0.16 roughly along [0 3 −1], and next to nothing at right angles to both. The spins keep mostly to one axis, roughly along [1 3 1]. Their component along it makes up 90% of their squared length, with each direction of k weighted by its splitting squared. The points that are equivalent to it, or nearly, have other axes, and over them all the share is 57%. Rashba's pattern makes up 34% of the spins' squared length, with the same weights.", "Spins at the conduction edge: the band's two branches lie 5.0 meV apart. The edge lies 0.026 Å⁻¹ from Γ, where time reversal makes them meet, and 1.3 meV lower than the band there. Near Γ they part by 2αk, with a linear coefficient α of 0.10 eV Å along [0 0 1] and 0.07 across it. The spins point towards the point or away from it, in a radial pattern, one way where k lies along [0 0 1] and the other way where it lies across that. Their component along any one axis makes up at most 49% of their squared length, with each direction of k weighted by its splitting squared. Rashba's pattern makes up 3% of the spins' squared length, with the same weights."]}, "run_times": {"this_property": ["r²SCAN+SOC single point with band energies (10 atoms, 4×4×4 k-mesh, with a search for the band edges over many further k-points): 14 s on 16 vCPUs (Intel Xeon)."]}}